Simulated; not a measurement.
{"formula": "MgCo3B2", "space_group": "P6/mmm", "property": "optical response and colour of a metal", "method": {"name": "r²SCAN", "program": "dft", "known_error": "In our tests on 21 metals, its reflectance near 633 nm missed the measured one by 4 percentage points in the median, but by 19 to 28 in copper, TiN and AuAl₂, and in an earlier test by 38 in VN."}, "notes": ["The spectrum is that of independent particles, without local fields or spin–orbit coupling. The free electrons' damping isn't calculated, but taken as 0.1 eV. The transitions between bands are smeared by 0.1 eV, and their lifetimes, which would smooth peaks and dips, are left out.", "A reflectance is a flat surface's at normal incidence, and the colour is that of its mirror reflection in daylight. They and ε are means over polarisations. The film is free-standing and has that mean ε, and the sunlight is AM1.5G. The sphere is far smaller than the wavelength, and a value for a range is a mean over photon energy.", "The lowest plasmon is taken as the first energy at which ε₁ rises through zero with an ε₂ under 2, or under 5 if that zero is sharp. The strongest peak of energy loss can lie far higher. Over 8 eV ε₁ often grazes zero, so the plasmon can be many eV wide, and another zero could have counted. Its energy hasn't been tested against measurement.", "The remaining notes are on the crystal's structure and ground state.", "r²SCAN puts the magnetic metals Cr, Fe and Co too low in energy beside many of their compounds, so one that has been made can seem unstable, most of all where that element is among its competing phases."], "caution": "The crystal's structure or ground state is in some doubt; see the notes after the results.", "structure": {"cell": {"a": 5.042, "c": 2.702}, "sites": [["Mg", "1a", 0, 0, 0], ["Co", "3g", 0.5, 0, 0.5], ["B", "2c", "1/3", "2/3", 0]], "relaxed_in": "r²SCAN", "starting_structure": "a calculated one, made by putting other elements into a structure from the Materials Project or the Crystallography Open Database and relaxing it with the learned potential PET-OMat"}, "values": {"unscreened_plasma_energy_of_free_electrons_eV": 3.87, "least_unscreened_plasma_energy_over_polarisations_eV": 3.61, "polarisation_of_plasmon_and_onset": "along c", "lowest_plasmon_eV": 16.87, "interband_onset_eV": null, "reflectance_percent": {"450 nm": 42, "550 nm": 43, "633 nm": 52, "650 nm": 53}, "permittivity_at_633_nm": {"ε1": -3.0, "ε2": 14}, "interband_ε2": {"0.5 eV": 51, "0.75 eV": 19, "1 eV": 21, "1.25 eV": 30, "1.5 eV": 22, "2 eV": 13, "3 eV": 8.8, "5 eV": 7.8}, "plasmonic_quality_−ε1/ε2_at_633_nm": 0.21, "colour_CIELAB": {"L*": 73, "a*": 6, "b*": 5, "C*": 8}, "sunlight_absorbed_by_an_opaque_piece_percent": 47, "daylight_through_a_10_nm_film_percent": 38, "width_of_hyperbolic_range_eV": 0.0, "absorption_of_a_small_sphere_in_water_um2_per_um3": {"400 to 700 nm": 20, "700 to 1350 nm": 6.0}, "mean_interband_ε2_from_800_to_2500_nm": 26}, "ground_state": {"method": "r²SCAN", "program": "dft", "energy_above_hull_meV_per_atom": 24, "magnetic_order": "none"}, "notes_on_the_results": {"notes": ["The free electrons' plasma energy is 3.87 eV (3.6 across c and 4.3 along c). The plasmon is given for light polarised along c, where the crystal conducts best. That polarisation's ε₁ first rises through zero at 0.88 eV, but with an ε₂ of 15 that is too damped to count as a plasmon. The lowest zero that is sharp, or has little loss, is the plasmon at 16.87 eV.", "Up to 8 eV, the mean ε₂ of the transitions between bands has local peaks of 30 at 1.2 eV and 10 at 5.6 eV. For light polarised along c, the ε₂ of the transitions between bands is already over 1 at 0.3 eV, the lowest energy that is looked at, so no onset is given. A clear window, in which it stays under 1 just above the plasmon, is looked for only where the plasmon lies under 5 eV.", "At 633 nm, by axis, ε is −0.85 + 13i across c and −7.4 + 17i along c. Depending on the polarisation, it reflects 48% across c and 61% along c, a contrast of 13 points.", "Between 0.5 and 5 eV, a small sphere of it in water absorbs with its most prominent peak at 4.28 eV, where its cross-section for each volume is 37 μm² per μm³ and ε is 2.3 + 6.4i for the polarisation that absorbs most. The sphere's plasmon needs ε₁ near −3.5 and a small ε₂.", "From 6.07 eV to 6.83 eV, ε₁ is negative for one polarisation and positive for another, and that is the widest of several such stretches. But to count as hyperbolic it has to be larger in size than ε₂ in both, and no such range is 0.05 eV wide. Within that stretch it comes nearest at 6.48 eV, where ε is −2.0 + 7.5i across c and 2.8 + 7.3i along c.", "The remaining notes are on the crystal's structure and ground state.", "Another structure of this formula, one built by analogy with a form of MgNi₃B₂, in space group P6_422, lies 16 meV per atom below the crystal."]}, "run_times": {"this_property": ["r²SCAN single point with independent-particle optics (6 atoms, 1,296 k-points, 70 bands, k·p interpolation between the k-points): 54 s on 4 vCPUs (AMD EPYC)."]}}